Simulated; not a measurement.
{"formula": "BiAlO3", "space_group": "R3m", "property": "orbital make-up of the electronic states", "method": {"name": "r²SCAN, with Löwdin's projections of the states", "program": "our DFT code", "known_error": "In our tests on 61 crystals, our DFT code and VASP agreed within 0.05 eV on a centre and 1 point on a share nine times in ten, but another choice of orbitals often changes a share by 10 to 60% of itself, and typically moves a centre by 0.1 eV, or by 0.3 for an early metal's d and 0.7 for a metal's p."}, "notes": ["Our DFT code projects the states on free atoms' orbitals, made orthogonal by Löwdin's method, and our own script averages over energy, so counts and shares are approximate.", "A shell's centre is the mean energy of the middle 80% of its filled states, over all its element's atoms, and its marks are the means around their 10% and 90% points. Its count includes its share of the bonds, so a formally empty shell has one too.", "What a shell has below the lowest energy that is counted, as in the 2s bands of N, O and F, is left out, so its count can be short.", "Energies are from the valence-band top, and states are counted down to −12 eV, or −17 for Bi 6s. A shell may have gaps between its marks, so its centre is a mean and needn't be a level. Weight in a distant band can pull a mark far out, and the centre too.", "The shares of the highest filled and the lowest empty state are means over any states that are degenerate with them. Those within 0.3 eV can differ, since a flatter band nearby can outweigh that state.", "The rest of the states lies in shells that aren't named, such as most elements' outer s, or in no orbital, as between the atoms.", "These states are calculated without spin–orbit coupling, which would split Bi 6p.", "The remaining notes are on the crystal's structure and ground state.", "A measured crystal that otherwise matches it is reported with a distortion to a lower symmetry, which the calculated one lacks.", "The measured crystal that matches it was made under high pressure, and may be only metastable at normal pressure.", "With spin–orbit coupling a gap in r²SCAN is usually too narrow, so it needn't be nearer the real one than the gap without."], "caution": "The crystal's structure or ground state is in some doubt; see the notes after the results.", "values": {"filled_shells": {"Bi 6s": {"electrons_per_atom": 1.7, "centre_eV": -8.15, "lower_mark_eV": -9.6, "upper_mark_eV": -1.1}, "Bi 6p": {"electrons_per_atom": 1.3, "centre_eV": -3.47, "lower_mark_eV": -5.2, "upper_mark_eV": -1.2}, "Al 3p": {"electrons_per_atom": 0.7, "centre_eV": -4.49, "lower_mark_eV": -7.8, "upper_mark_eV": -2.2}, "O 2p": {"electrons_per_atom": 5.1, "centre_eV": -2.58, "lower_mark_eV": -5.7, "upper_mark_eV": -0.7}}, "shares_within_0.3_eV_of_the_valence_band_top_percent": {"O 2p": 99, "the rest": 1}, "shares_within_0.3_eV_of_the_conduction_band_bottom_percent": {"Bi 6p": 73, "O 2p": 11, "Al 3p": 1, "Bi 6s": 1, "the rest": 14}, "shares_of_the_highest_filled_state_percent": {"O 2p": 99, "the rest": 1}, "shares_of_the_lowest_empty_state_percent": {"Bi 6p": 75, "O 2p": 9, "Al 3p": 1, "the rest": 15}}, "structure": {"cell": {"a": 5.375, "c": 6.728}, "sites": [["Bi", "3a", 0, 0, 0], ["Al", "3a", 0, 0, 0.4416], ["O", "9b", 0.161, 0.839, 0.2483]], "relaxed_in": "r²SCAN", "starting_structure": "a calculated one from the Open Quantum Materials Database"}, "ground_state": {"method": "r²SCAN", "program": "our DFT code", "energy_above_hull_meV_per_atom": 57, "magnetic_order": "none"}, "notes_on_the_results": {"notes": ["The remaining notes are on the crystal's structure and ground state.", "The crystal's relaxation began in space group Cm with 5 atoms in the primitive cell, and ended within 0.03 Å of the higher symmetry of space group R3m.", "Another structure of this formula, one built by analogy with a form of BiGaO₃, in space group Pcca, lies 10 meV per atom below the crystal.", "Without spin–orbit coupling, a wide gap in r²SCAN of an oxide of Bi is typically within about 10% of the measured edge of absorption."]}, "run_times": {"this_property": ["Our DFT code, r²SCAN single point with density of states (5 atoms, 7×7×7 k-mesh, 15×15×15 k-mesh for the density of states): 14 s on 16 vCPUs (AMD EPYC)."]}}